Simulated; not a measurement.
{"formula": "La2O2S", "space_group": "P-3m1", "property": "the band gap in LAK, TASK, mTASK or HLE17, semilocal stand-ins for a hybrid", "method": {"name": "a meta-GGA made for gaps, starting from the crystal as relaxed in r²SCAN", "program": "VASP 6.6.1", "settings": {"functional": "TASK"}, "run_in": "TASK", "in_general": "Each meta-GGA is self-consistent on the ground state's structure and magnetic order, without spin–orbit coupling. In our tests against measured gaps, mean errors for s–p semiconductors and wide-gap insulators were: TASK +0.1 and −0.5 eV, mTASK +0.4 and +0.5, LAK −0.2 and −2.4, HLE17 −0.3 and −1.7, and r²SCAN −0.6 and −2.5. All were low for oxides with empty d shells, and TASK averaged −0.7 in oxides and fluorides. VASP gives the levels, and our own scripts find the band edges. Any check in GPAW calls Libxc through a wrapper of our own for LAK and HLE17, and makes some of its PAW files afresh."}, "values": {"band_gap_in_TASK_in_eV": 4.4, "excess_of_the_least_direct_gap_over_the_band_gap_in_TASK_in_eV": 0.23}, "structure": {"cell": {"a": 4.059, "c": 6.963}, "sites": [["La", "2d", "1/3", "2/3", 0.2807], ["O", "2d", "1/3", "2/3", 0.6277], ["S", "1a", 0, 0, 0]], "relaxed_in": "r²SCAN", "starting_structure": "a measured one from the Crystallography Open Database"}, "notes_on_the_results": {"notes": ["Band gap in TASK, by VASP, on the structure that r²SCAN gave: 4.40 eV, indirect, from A to M. The least direct gap is 4.62 eV, at Γ.", "Band gap in r²SCAN itself, by our DFT code in the ground state: 3.38 eV, indirect, from A to K."]}, "run_times": {"this_calculation": ["VASP, TASK ground state and band-edge search (5 atoms, 144 k-points): 78 s on 16 vCPUs (AMD EPYC)."]}}